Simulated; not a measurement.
{"formula": "Ba2Si5N8", "space_group": "Pmn2_1", "property": "quasiparticle band gap", "method": {"name": "G₀W₀ from r²SCAN, without phonons or spin–orbit coupling, but for the values that name the coupling", "program": "dft", "known_error": "In our tests on 44 semiconductors without heavy atoms, none an oxide, G₀W₀ from r²SCAN missed the measured band gap by 0.15 eV on average, and was more often too wide."}, "notes": ["For the gap with spin–orbit coupling, each band edge is moved as the coupling moves it in r²SCAN.", "Excitons absorb light below this gap: by some tens of meV in a covalent semiconductor, by up to several tenths of an eV in an oxide, and by 1 to 4 eV where molecular ions or separate groups, such as NO₂⁻ or VO₄³⁻, hold them.", "The DFT code gives the quasiparticle levels, and our own scripts extrapolate them in plane waves and k-points and interpolate them onto a denser mesh of k-points.", "Coordinates of k are in the reciprocal axes of the conventional cell."], "caution": "Some of these results are doubtful; see the notes after them.", "structure": {"cell": {"a": 5.784, "b": 6.968, "c": 9.387}, "sites": [["Ba", "2a", 0, 0.1201, 0], ["Ba", "2a", 0, 0.1442, 0.3676], ["Si", "2a", 0, 0.5804, 0.9072], ["Si", "2a", 0, 0.6001, 0.4712], ["Si", "2a", 0, 0.9475, 0.6903], ["Si", "4b", 0.2493, 0.6639, 0.1887], ["N", "2a", 0, 0.4235, 0.6031], ["N", "2a", 0, 0.5818, 0.0973], ["N", "2a", 0, 0.8014, 0.8386], ["N", "2a", 0, 0.8242, 0.5327], ["N", "4b", 0.2383, 0.0947, 0.6982], ["N", "4b", 0.2469, 0.554, 0.3611]], "relaxed_in": "r²SCAN", "starting_structure": "a calculated one from the Materials Project"}, "values": {"band_gap_eV": 4.69, "gap_type": "direct, or nearly so", "valence_top_at": "Γ", "conduction_bottom_at": "Γ", "least_direct_gap_eV": 4.69, "numerical_error_eV": 0.08, "quasiparticle_weight_at_valence_top": 0.79, "quasiparticle_weight_at_conduction_bottom": 0.84, "gap_between_the_same_states_in_r²SCAN_eV": 3.34, "gap_between_the_same_states_with_bare_exchange_eV": 11.2, "band_gap_with_spin_orbit_eV": 4.69, "least_direct_gap_with_spin_orbit_eV": 4.69}, "measured": ["Measured: optical gap 4.0 eV (approximate, reflection spectra).", "Measured: optical gap 4.0 eV (reflection spectrum).", "Measured: optical gap 3.98 eV (approximate).", "Measured: optical gap 4.43 eV (at an unstated temperature, by diffuse reflection, on a powder)."], "ground_state": {"method": "r²SCAN", "program": "dft", "energy_above_hull_meV_per_atom": 0, "band_gap_eV": 3.34, "magnetic_order": "none"}, "notes_on_the_results": {"notes": ["Those differ slightly, which adds to the error of any difference between the runs, and can by itself fail a check.", "Other k-points, in another valley or along a flat band, lie so near an edge in energy that whether the gap is direct is too close to tell. Taken at face value, the valence band is 0.01 eV lower at the zone-boundary point k = (0, 0, 0.5) than at Γ.", "On 16 k-points, with the screening and the empty bands cut off at 100 eV, G₀W₀'s gap is an unconverged 4.21 eV. Extrapolating the mesh, from 8 and 16 points, changes that by 0.00 eV. Extrapolating the basis, by runs with harder PAW files and cutoffs of up to 260 eV on a coarser mesh, and by a remainder that is fitted to higher cutoffs in small cells, changes it by +0.48 eV. The numerical error is about ±0.08 eV, mostly from the basis.", "Spin–orbit coupling changes r²SCAN's gap by under 0.02 eV."]}, "run_times": {"this_property": ["G₀W₀@r²SCAN quasiparticle energies with their ground state, 2 runs (30 atoms, 939 bands, 100 eV screening cutoff): 30 s (2 k-points) and 2.1 min (8 k-points) on 4 vCPUs (AMD EPYC).", "G₀W₀@r²SCAN quasiparticle energies with their ground state (30 atoms, 16 k-points, 939 bands, 100 eV screening cutoff): 60 s on 16 vCPUs (AMD EPYC).", "G₀W₀@r²SCAN quasiparticle energies with their ground state (30 atoms, 2 k-points, 1,004 bands, 105 eV screening cutoff): 5.1 min on 4 vCPUs (AMD EPYC).", "G₀W₀@r²SCAN quasiparticle energies with their ground state, 2 runs (30 atoms, 2 k-points): 3.5 min (1,900 bands, 165 eV screening cutoff) and 15 min (3,681 bands, 260 eV screening cutoff) on 16 vCPUs (AMD EPYC).", "r²SCAN single point with band energies, 2 runs (30 atoms, 24 k-points, bands at 2 k-points): 17 s each on 4 vCPUs (AMD EPYC).", "r²SCAN+SOC single point with band energies (30 atoms, 24 k-points, with a search for the band edges over many further k-points): 41 s on 16 vCPUs (AMD EPYC).", "Together these used 6.0 vCPU-hours."]}}